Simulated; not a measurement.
{"formula": "PdSeO3", "space_group": "P2_1/m", "property": "Raman spectrum", "method": {"name": "harmonic modes at Γ, from force constants by displacements in r²SCAN+rVV10, and Born charges and Raman tensors by perturbation theory in r²SCAN, with Placzek's formula for a powder's areas at 532 nm and 300 K, off resonance", "program": "The DFT code, with our own scripts for the modes, their symmetries and their areas", "known_error": "In our tests on 40 insulators, half of 110 measured Raman lines were met within 1.4%, and nine in ten within 7%; the line of largest area was the one that is measured strongest in 8 of 10 crystals (whose spectra we took from memory), and no efficiency was set against a measured one."}, "notes": ["Strongest means of largest area. Widths aren't calculated, and a narrow line may stand taller.", "Only a few kinds of bond are examined in naming a mode's motion, so it may also stretch others.", "The remaining notes are on the crystal's structure and ground state.", "In our tests on compounds of Rh, Ir, Pd, Pt or Au with oxygen or a halogen, the gap in r²SCAN+rVV10 was typically 30 to 50% narrower than HSE06's, which may itself be too wide."], "caution": "Some of these results are doubtful; see the notes after them.", "values": {"lines_allowed_by_symmetry": 12, "strongest_line_cm-1": 280, "strongest_line_percent_of_area": 29, "strongest_line_efficiency_1e-9_per_cm_per_sr": 1100, "total_efficiency_1e-9_per_cm_per_sr": 3900, "lines": [{"frequency_cm-1": 136, "symmetry": "Ag", "area_percent_of_strongest": 28, "kinetic_energy_and_motion": "Se 75%, O 25%; shifts SeO₃ groups"}, {"frequency_cm-1": 140, "symmetry": "Bg", "area_percent_of_strongest": 25, "kinetic_energy_and_motion": "O 56%, Se 44%; shifts SeO₃ groups"}, {"frequency_cm-1": 170, "symmetry": "Ag", "area_percent_of_strongest": 54, "kinetic_energy_and_motion": "Se 65%, O 35%; shifts SeO₃ groups"}, {"frequency_cm-1": 207, "symmetry": "Bg", "area_percent_of_strongest": 3, "kinetic_energy_and_motion": "O 68%, Se 32%; turns SeO₃ groups"}, {"frequency_cm-1": 280, "symmetry": "Ag", "area_percent_of_strongest": 100, "kinetic_energy_and_motion": "O 70%, Se 30%"}, {"frequency_cm-1": 417, "symmetry": "Ag", "area_percent_of_strongest": 31, "kinetic_energy_and_motion": "O 94%; bends SeO₃ groups"}, {"frequency_cm-1": 429, "symmetry": "Bg", "area_percent_of_strongest": 5, "kinetic_energy_and_motion": "O 95%; turns SeO₃ groups"}, {"frequency_cm-1": 518, "symmetry": "Ag", "area_percent_of_strongest": 21, "kinetic_energy_and_motion": "O 95%; bends SeO₃ groups"}, {"frequency_cm-1": 568, "symmetry": "Bg", "area_percent_of_strongest": 5, "kinetic_energy_and_motion": "O 100%; bends SeO₃ groups"}, {"frequency_cm-1": 579, "symmetry": "Ag", "area_percent_of_strongest": 34, "kinetic_energy_and_motion": "O 91%; stretches Se–O antisymmetrically"}, {"frequency_cm-1": 757, "symmetry": "Bg", "area_percent_of_strongest": 26, "kinetic_energy_and_motion": "O 82%, Se 18%; stretches Se–O antisymmetrically"}, {"frequency_cm-1": 780, "symmetry": "Ag", "area_percent_of_strongest": 18, "kinetic_energy_and_motion": "O 90%; stretches Se–O symmetrically"}], "optical_modes_by_where_symmetry_allows_them": {"Raman": "7Ag + 5Bg", "infrared": "7Au + 8Bu"}, "mean_electronic_permittivity": 4.82}, "structure": {"cell": {"a": 3.87, "b": 6.385, "c": 6.112, "beta": 96.4}, "sites": [["Pd", "2a", 0, 0, 0], ["Se", "2e", 0.4376, 0.25, 0.6696], ["O", "2e", 0.2926, 0.25, 0.9411], ["O", "4f", 0.2966, 0.5395, 0.2901]], "relaxed_in": "r²SCAN+rVV10", "starting_structure": "a measured one from the Crystallography Open Database"}, "ground_state": {"method": "r²SCAN+rVV10", "program": "dft", "energy_above_hull_meV_per_atom": 5, "magnetic_order": "none"}, "notes_on_the_results": {"notes": ["In the vibration at 280 cm⁻¹, with the largest move of an atom taken as 0.1 Å, the first-order changes of length include +0.01 to +0.02 Å for Se–O (1.69 to 1.81 Å long) and +0.02 to +0.03 Å for Pd–O (2.01 to 2.02 Å long).", "For the three strongest lines, the sites with at least 15% of the kinetic energy are: O2 (58%) and Se (30%) in the Ag line at 280 cm⁻¹; Se (65%) and O1 (21%) in the Ag line at 170 cm⁻¹; O1 (85%) in the Ag line at 579 cm⁻¹. An element's sites are numbered in the structure's order.", "With a least direct gap of only 1.69 eV in r²SCAN+rVV10, the Raman strengths are rough, and in our test a gap of 1.2 eV gave ZnO the wrong strongest line. They grow fast as a gap narrows, so any error in the gap shows in them, and a laser of 2.33 eV that is near the real gap, or above it, gives other strengths, by resonance.", "A separate calculation of its harmonic spectrum, by frozen waves, found no imaginary mode at its own wavevectors."]}, "run_times": {"this_property": ["r²SCAN+rVV10 finite-difference Γ-point phonons with their ground state (10 atoms, 108 k-points): 57 s on 16 vCPUs (AMD EPYC).", "r²SCAN DFPT permittivity and Born charges with their ground state (10 atoms, 108 k-points, further k-points of its own for the field's response): 18 s on 16 vCPUs (AMD EPYC).", "r²SCAN DFPT Raman tensors and χ⁽²⁾ with their ground state (10 atoms, 96 k-points, further k-points of its own for the field's response): 52 s on 16 vCPUs (AMD EPYC).", "Together these used 34 vCPU-minutes."]}}